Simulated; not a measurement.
{"formula": "Ba3Ga2Ge4O14", "space_group": "P321", "property": "band gap", "method": {"name": "HSE06, without phonons or spin–orbit coupling, but for the values that name the coupling", "program": "dft"}, "notes": ["HSE06's band edges were sought on its k-mesh, at points where the ground state's bands lie at or near their edges, and where its own levels pointed to a narrower gap. So a place that symmetry doesn't fix is usually taken from those bands, and is only rough.", "Coordinates of k are in the reciprocal axes of the conventional cell."], "structure": {"cell": {"a": 8.617, "c": 5.009}, "sites": [["Ba", "3e", 0.4278, 0, 0], ["Ga", "2d", "1/3", "2/3", 0.5015], ["Ge", "1a", 0, 0, 0], ["Ge", "3f", 0.7559, 0, 0.5], ["O", "2d", "1/3", "2/3", 0.8537], ["O", "6g", 0.0975, 0.2042, 0.7706], ["O", "6g", 0.1649, 0.7177, 0.3532]], "relaxed_in": "r²SCAN", "starting_structure": "a calculated one from the Open Quantum Materials Database"}, "values": {"band_gap_eV": 4.28, "gap_type": "indirect", "valence_top_at": "near k = (0, 0, 0.37)", "conduction_bottom_at": "Γ", "least_direct_gap_eV": 4.37, "least_direct_gap_at": "Γ", "band_gap_with_spin_orbit_eV": 4.27}, "ground_state": {"method": "r²SCAN", "program": "dft", "energy_above_hull_meV_per_atom": 14, "band_gap_eV": 3.18, "magnetic_order": "none"}, "notes_on_the_results": {"notes": ["The gap with spin–orbit coupling is HSE06's, less the 0.01 eV that the coupling takes from the gap in r²SCAN on this structure."], "on_the_method": {"known_error": "In our tests on crystals other than halides to which it gave 4 to 6 eV, HSE06 missed 14 measured band gaps by 0.4 eV on average, nearly always too narrow, and 28 edges of absorption by as much, either way."}}, "run_times": {"this_property": ["HSE06 single point with band energies (23 atoms, 36 k-points, bands at 3 k-points): 53 s on 16 vCPUs (AMD EPYC).", "r²SCAN+SOC single point with band energies (23 atoms, 36 k-points, with a search for the band edges over many further k-points): 72 s on 16 vCPUs (AMD EPYC).", "Together these used 33 vCPU-minutes.", "Of these, the runs added for a study of the band edges with spin–orbit coupling (methods run: r²SCAN+SOC) used 19 vCPU-minutes.", "A calculation may also rest on runs that weren't added for it."]}}